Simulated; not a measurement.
{"series": "ZrBr* → Zr* + Br*, on the clean faces of conductors", "what_changes": "the face", "about": "These values are gathered from the members' own records, and the series may have further members that aren't given here. A pair of members is compared in the methods that have both. The methods disagree on it if two put it in opposite orders, each by more than any stated margin, and it's otherwise too close to tell if one is within that margin. Signs are counted likewise. A percentage is null where the mean size is within the margin. Agreement between methods doesn't show that they're right.", "quantities": [{"quantity": "the reaction's energy, in eV", "methods_and_checks": ["Plane-wave PAW DFT. rev-vdW-DF2 made the structures and vibrations, from starts that learned potentials proposed, and r²SCAN+rVV10, optB88-vdW and RPBE are single points on those structures. optB88-vdW is close kin to rev-vdW-DF2, so their agreement shows little, and RPBE has no dispersion, so it binds large fragments too weakly. A star marks what is adsorbed. Each fragment is alone in its cell on a clean face, where a film that grows is crowded and rough. Energies are electronic, with no zero-point energy unless they say so. Against 9 binding energies of H, O and small molecules on Ru, Rh and Ir, derived from measurements, the mean absolute error was 0.33 eV (29% of the mean size) in rev-vdW-DF2, 0.49 (43%) in r²SCAN+rVV10, 0.33 (29%) in optB88-vdW and 0.29 (25%) in RPBE. In rev-vdW-DF2, all of them were too strong. RPBE's error is mostly that of NH₃ and two alkanes, which it binds too weakly or not at all. In rev-vdW-DF2, 7 differences between them of over 0.2 eV (0.61 on average) were 25% off, and 100% had the right sign. So rev-vdW-DF2 missed our pass mark (0.2 eV and 25%, with differences under 50% off and 85% right in sign). Trends between faces are barely tested. No measured case had a halogen, a precursor or a large ligand, or was on Mo or a compound. In all 26 whole reactions that were checked against tabulated enthalpies (of metal halides, carbonyls and RuO₄), all four methods put the way from the gaseous precursor to the film too far uphill, by a mean 1.6 to 1.9 eV a molecule (47% to 57% of the mean size). Their spread doesn't show this error, and how it's shared among the steps is unknown."], "members": [{"member": "D0₂₃-ZrAl₃(110)", "rev-vdW-DF2": 0.72, "r²SCAN+rVV10": 0.74, "optB88-vdW": 0.75, "RPBE": 0.8}, {"member": "ZrSi₂(021)", "rev-vdW-DF2": 0.58, "r²SCAN+rVV10": 0.59, "optB88-vdW": 0.66, "RPBE": 0.82}], "agreement": {"margin": 0.05, "all methods but RPBE": {"on_each_member's_sign": {"agree": 2, "disagree": 0}, "on_each_pair's_order": {"agree": 1, "disagree": 0}}, "all methods": {"on_each_member's_sign": {"agree": 2, "disagree": 0}, "on_each_pair's_order": {"agree": 0, "disagree": 0, "too_close_to_tell": 1}}, "r²SCAN+rVV10 against rev-vdW-DF2": {"on_each_member's_sign": {"agree": 2, "disagree": 0}, "on_each_pair's_order": {"agree": 1, "disagree": 0}, "mean_difference": 0.015, "mean_absolute_difference_as_percent_of_the_mean_size": 2.3, "mean_absolute_difference_in_changes_between_members_as_percent_of_their_mean_size": 7.1}, "optB88-vdW against rev-vdW-DF2": {"on_each_member's_sign": {"agree": 2, "disagree": 0}, "on_each_pair's_order": {"agree": 1, "disagree": 0}, "mean_difference": 0.055, "mean_absolute_difference_as_percent_of_the_mean_size": 8.5, "mean_absolute_difference_in_changes_between_members_as_percent_of_their_mean_size": 35.7}, "RPBE against rev-vdW-DF2": {"on_each_member's_sign": {"agree": 2, "disagree": 0}, "on_each_pair's_order": {"agree": 0, "disagree": 0, "too_close_to_tell": 1}, "mean_difference": 0.16, "mean_absolute_difference_as_percent_of_the_mean_size": 24.6, "mean_absolute_difference_in_changes_between_members_as_percent_of_their_mean_size": 114.3}}}, {"quantity": "the barrier, as the rise from the reactants to the highest of them, the top and the products, in eV", "methods_and_checks": ["Plane-wave PAW DFT. rev-vdW-DF2 made the structures and vibrations, from starts that learned potentials proposed, and r²SCAN+rVV10, optB88-vdW and RPBE are single points on those structures. optB88-vdW is close kin to rev-vdW-DF2, so their agreement shows little, and RPBE has no dispersion, so it binds large fragments too weakly. A star marks what is adsorbed. Each fragment is alone in its cell on a clean face, where a film that grows is crowded and rough. Energies are electronic, with no zero-point energy unless they say so. Against 15 barriers of small molecules on Ru, Rh, Ir and NiAl, derived from measurements (three are those of functionals that match molecular beams, one of them RPBE), the mean absolute error was 0.41 eV (46% of the mean size) in rev-vdW-DF2, 0.50 (55%) in r²SCAN+rVV10, 0.35 (39%) in optB88-vdW and 0.16 (18%) in RPBE. On average rev-vdW-DF2 put the 7 from the gas 0.56 eV (77%) too low, the 5 splittings on the surface 0.29 eV (31%) too low and the 3 recombinations 0.28 eV (22%) too high. In rev-vdW-DF2, 29 differences between them of over 0.2 eV (0.87 on average) were 58% off, and 86% had the right sign. So rev-vdW-DF2 missed our pass mark (0.2 eV and 25%, with differences under 50% off and 85% right in sign). RPBE met it. Trends between faces are barely tested. No measured case had a halogen, a precursor or a large ligand, or was on Mo or a silicide. In all 26 whole reactions that were checked against tabulated enthalpies (of metal halides, carbonyls and RuO₄), all four methods put the way from the gaseous precursor to the film too far uphill, by a mean 1.6 to 1.9 eV a molecule (47% to 57% of the mean size). Their spread doesn't show this error, and how it's shared among the steps is unknown."], "members": [{"member": "D0₂₃-ZrAl₃(110)", "rev-vdW-DF2": 1.14, "r²SCAN+rVV10": 1.23, "optB88-vdW": 1.13, "RPBE": 1.19}, {"member": "ZrSi₂(021)", "rev-vdW-DF2": 1.1, "r²SCAN+rVV10": 1.26, "optB88-vdW": 1.17, "RPBE": 1.42}], "agreement": {"margin": 0.05, "all methods but RPBE": {"on_each_member's_sign": {"agree": 2, "disagree": 0}, "on_each_pair's_order": {"agree": 0, "disagree": 0, "too_close_to_tell": 1}}, "all methods": {"on_each_member's_sign": {"agree": 2, "disagree": 0}, "on_each_pair's_order": {"agree": 0, "disagree": 0, "too_close_to_tell": 1}}, "r²SCAN+rVV10 against rev-vdW-DF2": {"on_each_member's_sign": {"agree": 2, "disagree": 0}, "on_each_pair's_order": {"agree": 0, "disagree": 0, "too_close_to_tell": 1}, "mean_difference": 0.125, "mean_absolute_difference_as_percent_of_the_mean_size": 11.2, "mean_absolute_difference_in_changes_between_members_as_percent_of_their_mean_size": null}, "optB88-vdW against rev-vdW-DF2": {"on_each_member's_sign": {"agree": 2, "disagree": 0}, "on_each_pair's_order": {"agree": 0, "disagree": 0, "too_close_to_tell": 1}, "mean_difference": 0.03, "mean_absolute_difference_as_percent_of_the_mean_size": 3.6, "mean_absolute_difference_in_changes_between_members_as_percent_of_their_mean_size": null}, "RPBE against rev-vdW-DF2": {"on_each_member's_sign": {"agree": 2, "disagree": 0}, "on_each_pair's_order": {"agree": 0, "disagree": 0, "too_close_to_tell": 1}, "mean_difference": 0.185, "mean_absolute_difference_as_percent_of_the_mean_size": 16.5, "mean_absolute_difference_in_changes_between_members_as_percent_of_their_mean_size": null}}}]}